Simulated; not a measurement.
{"formula": "SnSe", "space_group": "Pnma", "property": "an insulator's quasiparticle gap, with spin–orbit coupling", "method": {"name": "G₀W₀ with spin–orbit coupling, starting from the crystal as relaxed in r²SCAN+rVV10", "program": "dft", "run_in": "G₀W₀ with spin–orbit coupling", "as_run": ["G₀W₀ from r²SCAN, by the DFT code, on the structure that r²SCAN+rVV10 relaxed in the DFT code, with the screening's full dependence on frequency and without phonons. Each band edge is then moved as spin–orbit coupling moves it in r²SCAN."], "by_quantity": ["band gap, least direct gap: G₀W₀ from r²SCAN, plus r²SCAN's shift by spin–orbit coupling"], "in_general": "One step of many-body perturbation theory corrects the band edges, usually r²SCAN's. With elements beyond Ni, each then moves as spin–orbit coupling moves it in r²SCAN. Excitons and phonons are left out. On 23 heavy-atom crystals it missed measured gaps by 0.2 eV on average and 0.9 at worst, mostly too wide. Beyond those, CsF's was 0.8 too narrow. Copper's filled d levels make gaps about 1 eV too narrow, probably partly because our basis is incomplete. The DFT code calculates the quasiparticle levels, and r²SCAN's with and without the coupling. Our own scripts extrapolate the first in plane waves and k-points, interpolate them onto the crystal's denser bands, and add the coupling's effect.", "caveats": ["No parameter was fitted to measurement, but r²SCAN is G₀W₀'s usual start here because it came nearest to measured gaps in tests, which may have included this crystal."]}, "notes": ["G₀W₀ from r²SCAN, by the DFT code, on the structure that r²SCAN+rVV10 relaxed in the DFT code, with the screening's full dependence on frequency and without phonons. Each band edge is then moved as spin–orbit coupling moves it in r²SCAN."], "caution": "Some of these results are doubtful; see the notes after them.", "values": {"band_gap_by_G₀W₀_plus_r²SCAN's_shift_by_spin–orbit_coupling_in_eV": 1.25, "least_direct_gap_by_G₀W₀_plus_r²SCAN's_shift_by_spin–orbit_coupling_in_eV": 1.5, "excess_of_the_least_direct_gap_over_the_band_gap_by_G₀W₀_plus_r²SCAN's_shift_by_spin–orbit_coupling_in_eV": 0.25}, "structure": {"cell": {"a": 11.528, "b": 4.121, "c": 4.576}, "sites": [["Sn", "4c", 0.1179, 0.25, 0.1161], ["Se", "4c", 0.3536, 0.25, 0.0145]], "relaxed_in": "r²SCAN+rVV10", "starting_structure": "a calculated one from the Materials Project"}, "notes_on_the_results": {"notes": ["Band gap in G₀W₀, with spin–orbit coupling: 1.25 eV, indirect, from a point near k = (0, 0, 0.44) to a point near k = (0, 0.33, 0). The least direct gap is 1.50 eV, at a point near k = (0, 0.32, 0). Here k is in the reciprocal axes of the conventional cell. Without the coupling the band gap is 1.28 eV. The steps and the error that follow are of that gap.", "In r²SCAN without rVV10, G₀W₀'s two edge states lie 0.90 eV apart. With bare exact exchange in place of r²SCAN's exchange and correlation they would lie 4.6 eV apart, so screening takes back 3.3 eV. The quasiparticles' weights Z are 0.77 at the top and 0.79 at the bottom.", "Convergence: 64 k-points, with the screening and the empty bands cut off at 100 eV, give an unconverged 1.08 eV. Extrapolating the mesh, from 30 and 64 points, changes that by +0.04 eV. Extrapolating the basis, by runs with harder PAW files and cutoffs of up to 260 eV on a coarser mesh, and by a remainder that is fitted to higher cutoffs in small cells, changes it by +0.17 eV. An edge lies between the mesh's points, where the correction is interpolated. The numerical error is about ±0.07 eV, mostly from the basis."], "on_the_method": {"caveats": ["An edge lies between the mesh's points, where the correction is interpolated. The numerical error is about ±0.07 eV, mostly from the basis."], "uncertainty_of_the_calculation": {"band gap": "0.07 eV"}}}, "run_times": {"this_calculation": ["G₀W₀@r²SCAN quasiparticle energies with their ground state, 4 runs (8 atoms): from 2.0 min (4 k-points, 554 bands, 100 eV screening cutoff) to 14 min (30 k-points, 554 bands, 100 eV screening cutoff) on 4 vCPUs (Intel Xeon), summing to 30 min.", "G₀W₀@r²SCAN quasiparticle energies with their ground state, 2 runs (8 atoms): 13 min (64 k-points, 554 bands, 100 eV screening cutoff) and 13 min (4 k-points, 2,146 bands, 260 eV screening cutoff) on 16 vCPUs.", "r²SCAN+rVV10 single point with band energies, 2 runs (8 atoms, 48 k-points): 12 s (bands at 27 k-points) and 19 s (bands at 3 k-points) on 4 vCPUs (Intel Xeon).", "r²SCAN single point, 2 runs (8 atoms): 15 s (48 k-points) and 17 s (192 k-points) on 4 vCPUs (Intel Xeon).", "r²SCAN single point with band energies, 4 runs (8 atoms, 48 k-points): from 12 s (bands at 3 k-points) to 32 s (bands at 84 k-points) on 4 vCPUs (Intel Xeon), summing to 77 s.", "r²SCAN+SOC single point with band energies (8 atoms, 48 k-points, with a search for the band edges over many further k-points): 4.5 min on 16 vCPUs (Intel Xeon).", "Together these used 10 vCPU-hours."]}}